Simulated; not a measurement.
{"formula": "Cd4ZnTe5", "space_group": "R3m", "property": "surface energy and band edges", "of": {"face": "(0 1 -1 20)", "terminations": ["Cd4ZnTe5, with Cd4ZnTe5 at 2.28 Å beneath it as cut", "Cd4ZnTe5, with Cd4ZnTe5 at 2.28 Å beneath it as cut"]}, "method": {"name": "r²SCAN+rVV10 on a slab, with HSE06 for the band edges that are marked so", "program": "dft", "known_error": "In our tests on ten faces, ionisation energies were on average 0.4 eV off in HSE06 and 0.8 in r²SCAN, and up to 1.1 and 1.7 too low (MgO), and seven faces' affinities 0.3 and 0.4 eV off on average, and up to 0.9 and 1.2; the surface energy is untested."}, "notes": ["The cut breaks 5.5 Cd–Te (2.80 to 2.82 Å) and 1.4 Zn–Te (2.64 to 2.73 Å) bonds per nm², for the two new faces together.", "The slab's two sides end in the same planes, but their atoms may lie differently, so its energy and stress are their means, and any pair of numbers has one for each.", "The slab is bare and stoichiometric. A learned potential (PET-OMat) chose its cut and starting positions, from which r²SCAN+rVV10 relaxed it, with its middle held. A reconstruction may have been missed.", "The remaining notes are on the crystal's structure and ground state.", "Without spin–orbit coupling, a narrow gap in r²SCAN+rVV10 of a compound of Sb, Te, Hg or Tl can be too wide as well as too narrow.", "With spin–orbit coupling a gap in r²SCAN+rVV10 is usually too narrow, so it needn't be nearer the real one than the gap without."], "caution": "Some of these results are doubtful; see the notes after them.", "structure": {"cell": {"a": 4.543, "c": 55.94}, "sites": [["Cd", "3a", 0, 0, 0], ["Cd", "3a", 0, 0, 0.1969], ["Cd", "3a", 0, 0, 0.4015], ["Cd", "3a", 0, 0, 0.5985], ["Zn", "3a", 0, 0, 0.7997], ["Te", "3a", 0, 0, 0.1465], ["Te", "3a", 0, 0, 0.3512], ["Te", "3a", 0, 0, 0.5482], ["Te", "3a", 0, 0, 0.7526], ["Te", "3a", 0, 0, 0.9497]], "relaxed_in": "r²SCAN+rVV10", "starting_structure": "a calculated one from the Alexandria database", "slab": {"atoms": 80, "thickness_A": 18.2, "surface_cell": {"a": 4.54, "b": 32.18, "gamma": 90.0}}}, "values": {"mean_surface_energy_J_per_m2": 0.37, "ionisation_energy_eV": [5.4, 5.47], "electron_affinity_eV": [4.25, 4.32], "ionisation_energy_hse06_eV": [5.62, 5.69], "electron_affinity_hse06_eV": [4.05, 4.12], "mean_tensile_surface_stress_averaged_over_directions_N_per_m": 0.3, "outer_atoms_move_out_from_slab_middle_A": [{"Te": {"least": -0.09, "greatest": 0.29}, "Cd": -0.58, "Zn": -0.74}, {"Te": {"least": 0.01, "greatest": 0.28}, "Cd": -0.54, "Zn": -0.75}]}, "ground_state": {"method": "r²SCAN+rVV10", "program": "dft", "energy_above_hull_meV_per_atom": 14, "magnetic_order": "none"}, "notes_on_the_results": {"notes": ["Relaxing moves Zn atoms by up to 1.1 Å, so the values are of a face that has rearranged, and may no longer end as it was cut.", "The values leave out spin–orbit coupling, which takes the crystal's gap from 1.15 to 0.89 eV, and can move both band edges."]}, "run_times": {"this_property": ["The learned potential PET-OMat, first guess at the structure, which DFT may not use (10 atoms): 15 s on 4 vCPUs (Intel Xeon).", "The learned potential PET-OMat, screening and relaxations of candidate slabs, 4 runs (at most 128 atoms): from 60 s (1 face) to 4.9 min (14 faces) on 16 vCPUs, summing to 8.6 min.", "r²SCAN+rVV10 relaxation in a fixed cell, 3 runs (cell with vacuum): from 50 s (50 atoms, 3 k-points, 4 steps) to 3.0 min (80 atoms, 3 k-points, 5 steps) on 16 vCPUs, summing to 6.3 min.", "r²SCAN+rVV10 relaxation in a fixed cell (50 atoms, 4 k-points, cell with vacuum, 4 steps): 5 s on one H100 GPU.", "r²SCAN+rVV10 single point, 2 runs (cell with vacuum): 4 s (50 atoms, 6 k-points) and 12 s (80 atoms, 21 k-points) on one H100 GPU.", "r²SCAN+rVV10 single point, 6 runs: from 16 s (10 atoms, 66 k-points) to 4.4 min (10 atoms, 609 k-points) on 4 vCPUs, summing to 8.9 min.", "r²SCAN+rVV10 single point, 13 runs: from 22 s (50 atoms, 2 k-points, cell with vacuum) to 4.7 min (80 atoms, 21 k-points, cell with vacuum) on 16 vCPUs (AMD EPYC), summing to 27 min.", "r²SCAN+rVV10 single point with band energies, 2 runs (80 atoms, cell with vacuum): 4.9 min (6 k-points, bands at 11 k-points) and 5.3 min (5 k-points, bands at 13 k-points) on 16 vCPUs (AMD EPYC).", "r²SCAN+rVV10 single point with band energies, 2 runs (10 atoms, bands at 1 k-point): 5 s (25 k-points) and 13 s (49 k-points) on 4 vCPUs.", "HSE06 single point (10 atoms, 49 k-points): 13 s on 16 vCPUs (AMD EPYC).", "HSE06 single point (50 atoms, 2 k-points, cell with vacuum): 51 min on 16 vCPUs (AMD EPYC).", "HSE06 single point (50 atoms, 3 k-points, cell with vacuum): 38 min on 32 vCPUs (AMD EPYC).", "Together these used 48 vCPU-hours and 21 s of an H100.", "These runs were for 6 cuts of its faces together."]}}